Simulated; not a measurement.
{"subject": "A step of wet etching: the Si–N bond of Si(OSiH₃)(NH₂)₂–NHSiH₃, attacked in water by HF, with 3 further water molecules", "context": "The cluster is a free molecule that stands for one site of silicon oxynitride, with no lattice to hold it. The etchant is met in dilute HF. Clusters and etchants are crossed systematically, so this needn't be a workable etch, and one step's rate isn't a film's etch rate.", "cluster_smiles": "N[Si:1](N)(O[SiH3])[NH:2][SiH3]", "etchant_smiles": "[FH:3]", "numbered_atoms": "1 is the centre, 2 leaves it, and 3 or an atom like it attacks. Protons on N, O, S and halogens are free to move, so the names are of the starting forms.", "total_charge": 0, "method": {"search": "A learned potential (OrbMol-v2), with a correction for the solvent that we fitted to DFT, searched at random for the complexes, intermediates and saddles, with protons passing directly or by way of the other molecules. It kept only paths on which the named etchant breaks the named bond, though a water may bind the centre too, and which leave the cluster's other bonds whole. So an attack by another of the molecules, on another bond or on a capping group may be faster. Most of that search ran on a quicker network that we taught to copy the potential, which then refined the lowest. All structures are closed shells, so no path by way of radicals, or of the solid's own electrons and holes, was searched.", "structures_and_vibrations": "B3LYP-D4 in PySCF, in a C-PCM continuum of water with SMD's radii (but at least 2 Å for metals), then converged the lowest candidates, followed each saddle downhill to both its ends by relaxations in short steps, and gave the vibrations, by differences of its forces. Its basis is def2-SVP on H to F, and def2-TZVP on heavier atoms without the main groups' f functions, with diffuse functions on N, chalcogens and halogens. Every structure, vibration and energy here is from DFT or beyond. ", "energies": "Final energies are single points by PySCF, in the def2-TZVPD basis with density fitting, in SMD's continuum of water at 25 °C, with SMD18's radii for Br and I and at least 2 Å for each metal. Elements past Kr have def2's scalar-relativistic core potentials, and there is no other relativity, no spin–orbit coupling and no counterpoise correction. The second continuum is C-PCM, with 1.2 times the van der Waals radii (1.32 Å for H, and at least 2.4 Å for metals) and no surface tensions. The values in a vacuum are on the same structures. There most ions with two or more negative charges don't bind their last electrons, which only the basis holds in. CCSD(T) is a composite estimate of its basis limit in a vacuum, with ωB97M-V's solvation energy added: Hartree–Fock in quadruple zeta, MP2's correlation extrapolated from triple and quadruple zeta (both by PySCF), and Psi4's DLPNO-CCSD(T) less its local MP2 in triple zeta, with its normal cut-offs, but for a tight one on pairs and looser ones on triples. The bases are jun-cc-pV(n+d)Z for H, B to F and Al to Cl, cc-pwCVnZ for the d block, and aug-cc-pwCVnZ less its highest diffuse shell for the heavier p block, with core potentials from Cu on. The d block's outer cores and the heavier p block's d shells are correlated, and other cores are frozen. On 14 small reactions of ours, the local approximation was 0.014 eV (0.6% of their mean size) from canonical CCSD(T) on average, and at most 0.04 eV (3%), and bound every complex a little too weakly.", "charges_and_bond_orders": "Charges, Wiberg's bond orders (both in intrinsic atomic orbitals) and frontier levels are ωB97M-V's in SMD. Atoms are numbered by their lines in that point's own structure, and angles are in degrees.", "free_energies": "A free energy adds to each method's energy the zero-point and thermal terms of a rigid rotor and harmonic oscillator, with Grimme's free-rotor entropy for soft modes, at 1 mol/L. Each state is the lowest arrangement that was found for it, with no symmetry number or entropy of conformers, so values are for one bond. Changes of conformer and of hydrogen bonds, the moves of protons away from an intermediate's centre or within the reactants' and products' complexes, and a metal's uptake of water are all taken to be fast.", "barriers_and_rates": "The barrier is the largest rise in free energy along the path, from the separate reactants, their complex, or any intermediate that is reached before that rise's top. B3LYP-D4, with estimated thermal terms, judges which minima off the path are so reached. But where such a minimum seemed deep enough to raise the barrier, and its way in lay within about 30 kJ/mol of that top, ωB97M-V at 25 °C settles it for all methods. Every method's barrier is along the path that is lowest by ωB97M-V, which needn't be its own lowest. Rates are Eyring's, with no tunnelling or recrossing. The continuum is that of pure water at 25 °C at every temperature, which is a rough stand-in for a hot or concentrated bath, and its own entropy is counted in the energy. Bringing molecules together costs a gas's entropy here, so a barrier from the separate reactants probably grows too fast with temperature, by roughly 15 kJ/mol in 100 K, and these rates give no reliable activation energy."}, "known_errors": "These calculations missed their check against measurements, in every method. On 31 measured rates of molecules in water, ωB97M-V's barriers are 13 kJ/mol (17%) off on average, which is over a hundredfold in rate. It orders 49 of 53 clearly different pairs of molecules' rates rightly, but its differences are about as far off as the measured ones are large. Against 19 etch rates of Si, Ge and their compounds, each taken as one site's barrier, it's 27 kJ/mol (30%) off, and orders only 16 of 21 clear pairs rightly, so it doesn't predict selectivities. Its 22 activation energies are 30 kJ/mol (51%) too low on average. No molecule tested an oxidation, fluoride's attack on Si, or any bond of Si or Ge but Si–O, and nothing tested HfO₂, ZrO₂, a low-k film or any III–V compound but AlN. For Si–N bonds, ωB97M-V's barriers are 38 kJ/mol (40%) too low on average against six etch rates of silicon nitride, and they wrongly make it faster than silica in dilute HF. In our own tests, three new searches in place of the one, with an earlier and less thorough way of following them up, moved 102 barriers by 4 kJ/mol (6%) on average, 13 of them by over 10, and by at most 26. Converging and vibrating the structures again in a triple-zeta basis on every atom moved 21 smaller cases' barriers by 1.2 kJ/mol (1.4%) on average, and by at most 4. The forces leave out the grid's response. Adding it, on a finer grid, moved 34 structures' free energies by 0.3 kJ/mol on average (0.4% of a typical barrier), and by at most 3.", "separate_reactants": {"about": "The zero of every level is the cluster alone at 1 mol/L, and the etchant together with its waters at 1 mol/L, each in the continuum.", "cluster": {"centre": "Si2", "centre's_charge": 1.8, "centre's_neighbours": [{"atoms": "Si2–N4", "group": "NH(Si), which leaves", "length_ang": 1.722, "bond_order": 0.75, "charge": -1.2, "hydrogen_bonds_accepted": 0}, {"atoms": "Si2–N1", "group": "NH₂", "length_ang": 1.71, "bond_order": 0.82, "charge": -1.06, "hydrogen_bonds_accepted": 0, "angle_from_the_leaving_atom": 120}, {"atoms": "Si2–N3", "group": "NH₂", "length_ang": 1.702, "bond_order": 0.84, "charge": -1.05, "hydrogen_bonds_accepted": 0, "angle_from_the_leaving_atom": 108}, {"atoms": "Si2–O6", "group": "O(Si)", "length_ang": 1.654, "bond_order": 0.67, "charge": -1.02, "hydrogen_bonds_accepted": 0, "angle_from_the_leaving_atom": 101}], "highest_filled_eV": -9.398, "lowest_empty_eV": 0.854}, "etchant_with_its_waters": {"molecules": "HF + 3 H₂O", "highest_filled_eV": -11.694}}, "mechanism": "associative: the centre takes a new group, and the bond breaks afterwards", "lowest_path_found": [{"point": "the reactants' complex", "molecules": "Si₃H₁₂N₃O⁺ + F⁻ + 3 H₂O", "free_energy_at_25_C_kJ_per_mol": {"ωB97M-V": 13.2, "PBE0-D3(BJ)": 5.3, "r²SCAN-D4": 4.6, "LC-ωPBE-D3(BJ)": 8.9, "ωB97M-V in C-PCM": 21.0}, "energy_without_thermal_terms_by_ωB97M-V_kJ_per_mol": -55.8, "centre": "Si2", "centre's_charge": 1.83, "centre's_neighbours": [{"atoms": "Si2–N6", "group": "NH(Si), which leaves", "length_ang": 1.684, "bond_order": 0.85, "charge": -1.2, "hydrogen_bonds_accepted": 0}, {"atoms": "Si2–N1", "group": "NH₂", "length_ang": 1.7, "bond_order": 0.85, "charge": -1.02, "hydrogen_bonds_accepted": 1, "angle_from_the_leaving_atom": 113}, {"atoms": "Si2–N3", "group": "NH₃", "length_ang": 1.824, "bond_order": 0.57, "charge": -0.82, "hydrogen_bonds_accepted": 0, "angle_from_the_leaving_atom": 111}, {"atoms": "Si2–O4", "group": "O(Si)", "length_ang": 1.621, "bond_order": 0.75, "charge": -1.0, "hydrogen_bonds_accepted": 0, "angle_from_the_leaving_atom": 108}]}, {"point": "saddle 1", "what": "Between the two ends of its descents, Si2–F8 forms.", "unstable_mode_per_cm": "78i", "that_mode_mostly_changes": ["Si2–F8"], "free_energy_at_25_C_kJ_per_mol": {"ωB97M-V": 15.4, "PBE0-D3(BJ)": 17.5, "r²SCAN-D4": 12.3, "LC-ωPBE-D3(BJ)": 13.4, "ωB97M-V in C-PCM": 25.6}, "energy_without_thermal_terms_by_ωB97M-V_kJ_per_mol": -44.5, "centre": "Si2", "centre's_charge": 1.82, "centre's_neighbours": [{"atoms": "Si2–N6", "group": "NH(Si), which leaves", "length_ang": 1.698, "bond_order": 0.8, "charge": -1.19, "hydrogen_bonds_accepted": 0}, {"atoms": "Si2–N1", "group": "NH₃", "length_ang": 1.835, "bond_order": 0.54, "charge": -0.79, "hydrogen_bonds_accepted": 0, "angle_from_the_leaving_atom": 110}, {"atoms": "Si2–N3", "group": "NH₂", "length_ang": 1.691, "bond_order": 0.87, "charge": -1.04, "hydrogen_bonds_accepted": 0, "angle_from_the_leaving_atom": 125}, {"atoms": "Si2–O4", "group": "O(Si)", "length_ang": 1.635, "bond_order": 0.71, "charge": -1.01, "hydrogen_bonds_accepted": 0, "angle_from_the_leaving_atom": 103}, {"atoms": "Si2–F8", "group": "F", "length_ang": 2.605, "bond_order": 0.09, "charge": -0.71, "hydrogen_bonds_accepted": 2, "angle_from_the_leaving_atom": 78}]}, {"point": "intermediate 1", "what": "an adduct", "molecules": "Si₃H₁₂N₃OF + 3 H₂O", "free_energy_at_25_C_kJ_per_mol": {"ωB97M-V": -41.8, "PBE0-D3(BJ)": -37.3, "r²SCAN-D4": -44.3, "LC-ωPBE-D3(BJ)": -39.6, "ωB97M-V in C-PCM": -33.6}, "energy_without_thermal_terms_by_ωB97M-V_kJ_per_mol": -122.0, "centre": "Si2", "centre's_charge": 1.8, "centre's_neighbours": [{"atoms": "Si2–N6", "group": "NH(Si), which leaves", "length_ang": 1.73, "bond_order": 0.77, "charge": -1.18, "hydrogen_bonds_accepted": 0}, {"atoms": "Si2–N1", "group": "NH₂", "length_ang": 1.745, "bond_order": 0.75, "charge": -1.0, "hydrogen_bonds_accepted": 1, "angle_from_the_leaving_atom": 126}, {"atoms": "Si2–N3", "group": "NH₃", "length_ang": 1.973, "bond_order": 0.44, "charge": -0.77, "hydrogen_bonds_accepted": 0, "angle_from_the_leaving_atom": 91}, {"atoms": "Si2–O4", "group": "O(Si)", "length_ang": 1.688, "bond_order": 0.64, "charge": -1.01, "hydrogen_bonds_accepted": 1, "angle_from_the_leaving_atom": 118}, {"atoms": "Si2–F8", "group": "F", "length_ang": 1.732, "bond_order": 0.46, "charge": -0.62, "hydrogen_bonds_accepted": 0, "angle_from_the_leaving_atom": 91}]}, {"point": "saddle 2", "what": "Between the two ends of its descents, Si2–O9 forms, H24 moves from O9 to O10 and H29 moves from O10 to N1.", "unstable_mode_per_cm": "64i", "that_mode_mostly_changes": ["Si2–O9"], "free_energy_at_25_C_kJ_per_mol": {"ωB97M-V": 26.6, "PBE0-D3(BJ)": 24.5, "r²SCAN-D4": 15.3, "LC-ωPBE-D3(BJ)": 22.1, "ωB97M-V in C-PCM": 32.5}, "energy_without_thermal_terms_by_ωB97M-V_kJ_per_mol": -43.0, "centre": "Si2", "centre's_charge": 1.86, "centre's_neighbours": [{"atoms": "Si2–N6", "group": "NH(Si), which leaves", "length_ang": 1.714, "bond_order": 0.76, "charge": -1.2, "hydrogen_bonds_accepted": 0}, {"atoms": "Si2–N1", "group": "NH₃", "length_ang": 1.888, "bond_order": 0.52, "charge": -0.79, "hydrogen_bonds_accepted": 0, "angle_from_the_leaving_atom": 105}, {"atoms": "Si2–N3", "group": "NH₃", "length_ang": 1.924, "bond_order": 0.48, "charge": -0.76, "hydrogen_bonds_accepted": 0, "angle_from_the_leaving_atom": 103}, {"atoms": "Si2–O4", "group": "O(Si)", "length_ang": 1.671, "bond_order": 0.65, "charge": -1.02, "hydrogen_bonds_accepted": 0, "angle_from_the_leaving_atom": 102}, {"atoms": "Si2–F8", "group": "F", "length_ang": 1.673, "bond_order": 0.55, "charge": -0.62, "hydrogen_bonds_accepted": 0, "angle_from_the_leaving_atom": 104}, {"atoms": "Si2–O9", "group": "OH₂", "length_ang": 3.071, "bond_order": 0.05, "charge": -0.84, "hydrogen_bonds_accepted": 1, "angle_from_the_leaving_atom": 171}], "other_changing_bonds": [{"atoms": "N1–H29", "length_ang": 1.08, "bond_order": 0.7}, {"atoms": "O9–H24", "length_ang": 1.021, "bond_order": 0.67}, {"atoms": "O10–H24", "length_ang": 1.564, "bond_order": 0.19}]}, {"point": "intermediate 2", "what": "an adduct", "molecules": "Si₃H₁₄N₃O₂F + 2 H₂O", "free_energy_at_25_C_kJ_per_mol": {"ωB97M-V": -62.1, "PBE0-D3(BJ)": -55.4, "r²SCAN-D4": -66.2, "LC-ωPBE-D3(BJ)": -64.3, "ωB97M-V in C-PCM": -52.2}, "energy_without_thermal_terms_by_ωB97M-V_kJ_per_mol": -152.1, "centre": "Si2", "centre's_charge": 1.79, "centre's_neighbours": [{"atoms": "Si2–N6", "group": "NH(Si), which leaves", "length_ang": 1.809, "bond_order": 0.62, "charge": -1.17, "hydrogen_bonds_accepted": 1}, {"atoms": "Si2–N1", "group": "NH₃", "length_ang": 1.981, "bond_order": 0.43, "charge": -0.75, "hydrogen_bonds_accepted": 0, "angle_from_the_leaving_atom": 93}, {"atoms": "Si2–N3", "group": "NH₃", "length_ang": 1.968, "bond_order": 0.43, "charge": -0.74, "hydrogen_bonds_accepted": 0, "angle_from_the_leaving_atom": 94}, {"atoms": "Si2–O4", "group": "O(Si)", "length_ang": 1.741, "bond_order": 0.55, "charge": -1.02, "hydrogen_bonds_accepted": 0, "angle_from_the_leaving_atom": 90}, {"atoms": "Si2–F8", "group": "F", "length_ang": 1.741, "bond_order": 0.47, "charge": -0.65, "hydrogen_bonds_accepted": 0, "angle_from_the_leaving_atom": 179}, {"atoms": "Si2–O9", "group": "OH", "length_ang": 1.751, "bond_order": 0.58, "charge": -0.9, "hydrogen_bonds_accepted": 1, "angle_from_the_leaving_atom": 91}]}, {"point": "saddle 3", "what": "Between the two ends of its descents, H23 moves from O11 to N6.", "unstable_mode_per_cm": "440i", "that_mode_mostly_changes": ["O11–H23", "N6–H23"], "free_energy_at_25_C_kJ_per_mol": {"ωB97M-V": -25.9, "PBE0-D3(BJ)": -27.1, "r²SCAN-D4": -39.2, "LC-ωPBE-D3(BJ)": -33.3, "ωB97M-V in C-PCM": -16.2}, "energy_without_thermal_terms_by_ωB97M-V_kJ_per_mol": -109.6, "note": "By ωB97M-V, with the thermal terms, it lies under a neighbouring minimum, and so is no barrier from that side.", "centre": "Si2", "centre's_charge": 1.8, "centre's_neighbours": [{"atoms": "Si2–N6", "group": "NH₂(Si), which leaves", "length_ang": 1.896, "bond_order": 0.52, "charge": -1.01, "hydrogen_bonds_accepted": 0}, {"atoms": "Si2–N1", "group": "NH₃", "length_ang": 1.972, "bond_order": 0.44, "charge": -0.75, "hydrogen_bonds_accepted": 0, "angle_from_the_leaving_atom": 91}, {"atoms": "Si2–N3", "group": "NH₃", "length_ang": 1.941, "bond_order": 0.47, "charge": -0.76, "hydrogen_bonds_accepted": 0, "angle_from_the_leaving_atom": 93}, {"atoms": "Si2–O4", "group": "O(Si)", "length_ang": 1.731, "bond_order": 0.56, "charge": -1.02, "hydrogen_bonds_accepted": 0, "angle_from_the_leaving_atom": 88}, {"atoms": "Si2–F8", "group": "F", "length_ang": 1.714, "bond_order": 0.5, "charge": -0.64, "hydrogen_bonds_accepted": 0, "angle_from_the_leaving_atom": 179}, {"atoms": "Si2–O9", "group": "OH", "length_ang": 1.739, "bond_order": 0.59, "charge": -0.91, "hydrogen_bonds_accepted": 1, "angle_from_the_leaving_atom": 88}], "other_changing_bonds": [{"atoms": "N6–H23", "length_ang": 1.179, "bond_order": 0.55}, {"atoms": "O11–H23", "length_ang": 1.373, "bond_order": 0.3}]}, {"point": "intermediate 3", "what": "an adduct", "molecules": "Si₃H₁₅N₃O₂F⁺ + OH⁻ + H₂O", "free_energy_at_25_C_kJ_per_mol": {"ωB97M-V": -21.0, "PBE0-D3(BJ)": -20.6, "r²SCAN-D4": -31.4, "LC-ωPBE-D3(BJ)": -27.8, "ωB97M-V in C-PCM": -9.8}, "energy_without_thermal_terms_by_ωB97M-V_kJ_per_mol": -110.4, "centre": "Si2", "centre's_charge": 1.8, "centre's_neighbours": [{"atoms": "Si2–N6", "group": "NH₂(Si), which leaves", "length_ang": 1.918, "bond_order": 0.49, "charge": -0.97, "hydrogen_bonds_accepted": 0}, {"atoms": "Si2–N1", "group": "NH₃", "length_ang": 1.97, "bond_order": 0.44, "charge": -0.75, "hydrogen_bonds_accepted": 0, "angle_from_the_leaving_atom": 90}, {"atoms": "Si2–N3", "group": "NH₃", "length_ang": 1.934, "bond_order": 0.48, "charge": -0.77, "hydrogen_bonds_accepted": 0, "angle_from_the_leaving_atom": 92}, {"atoms": "Si2–O4", "group": "O(Si)", "length_ang": 1.729, "bond_order": 0.57, "charge": -1.02, "hydrogen_bonds_accepted": 0, "angle_from_the_leaving_atom": 87}, {"atoms": "Si2–F8", "group": "F", "length_ang": 1.708, "bond_order": 0.5, "charge": -0.63, "hydrogen_bonds_accepted": 0, "angle_from_the_leaving_atom": 179}, {"atoms": "Si2–O9", "group": "OH", "length_ang": 1.736, "bond_order": 0.6, "charge": -0.91, "hydrogen_bonds_accepted": 1, "angle_from_the_leaving_atom": 88}]}, {"point": "saddle 4", "what": "Between the two ends of its descents, H14 moves from N3 to O10.", "unstable_mode_per_cm": "1012i", "that_mode_mostly_changes": ["N3–H14", "O10–H14"], "free_energy_at_25_C_kJ_per_mol": {"ωB97M-V": -15.8, "PBE0-D3(BJ)": -15.2, "r²SCAN-D4": -28.7, "LC-ωPBE-D3(BJ)": -20.6, "ωB97M-V in C-PCM": -5.8}, "energy_without_thermal_terms_by_ωB97M-V_kJ_per_mol": -98.4, "centre": "Si2", "centre's_charge": 1.8, "centre's_neighbours": [{"atoms": "Si2–N6", "group": "NH₂(Si), which leaves", "length_ang": 2.021, "bond_order": 0.41, "charge": -0.92, "hydrogen_bonds_accepted": 0}, {"atoms": "Si2–N1", "group": "NH₃", "length_ang": 1.97, "bond_order": 0.45, "charge": -0.76, "hydrogen_bonds_accepted": 0, "angle_from_the_leaving_atom": 85}, {"atoms": "Si2–N3", "group": "NH₂", "length_ang": 1.857, "bond_order": 0.57, "charge": -0.88, "hydrogen_bonds_accepted": 1, "angle_from_the_leaving_atom": 175}, {"atoms": "Si2–O4", "group": "O(Si)", "length_ang": 1.731, "bond_order": 0.57, "charge": -1.02, "hydrogen_bonds_accepted": 0, "angle_from_the_leaving_atom": 88}, {"atoms": "Si2–F8", "group": "F", "length_ang": 1.715, "bond_order": 0.49, "charge": -0.64, "hydrogen_bonds_accepted": 0, "angle_from_the_leaving_atom": 86}, {"atoms": "Si2–O9", "group": "OH", "length_ang": 1.736, "bond_order": 0.59, "charge": -0.91, "hydrogen_bonds_accepted": 1, "angle_from_the_leaving_atom": 89}], "other_changing_bonds": [{"atoms": "N3–H14", "length_ang": 1.294, "bond_order": 0.44}, {"atoms": "O10–H14", "length_ang": 1.22, "bond_order": 0.43}]}, {"point": "intermediate 4", "what": "an adduct", "molecules": "Si₃H₁₄N₃O₂F + 2 H₂O", "free_energy_at_25_C_kJ_per_mol": {"ωB97M-V": -26.0, "PBE0-D3(BJ)": -16.0, "r²SCAN-D4": -28.3, "LC-ωPBE-D3(BJ)": -25.6, "ωB97M-V in C-PCM": -14.9}, "energy_without_thermal_terms_by_ωB97M-V_kJ_per_mol": -116.8, "centre": "Si2", "centre's_charge": 1.78, "centre's_neighbours": [{"atoms": "Si2–N6", "group": "NH₂(Si), which leaves", "length_ang": 1.994, "bond_order": 0.41, "charge": -0.91, "hydrogen_bonds_accepted": 0}, {"atoms": "Si2–N1", "group": "NH₃", "length_ang": 1.98, "bond_order": 0.43, "charge": -0.75, "hydrogen_bonds_accepted": 0, "angle_from_the_leaving_atom": 173}, {"atoms": "Si2–N3", "group": "NH₂", "length_ang": 1.798, "bond_order": 0.65, "charge": -1.01, "hydrogen_bonds_accepted": 1, "angle_from_the_leaving_atom": 93}, {"atoms": "Si2–O4", "group": "O(Si)", "length_ang": 1.766, "bond_order": 0.54, "charge": -1.01, "hydrogen_bonds_accepted": 1, "angle_from_the_leaving_atom": 88}, {"atoms": "Si2–F8", "group": "F", "length_ang": 1.745, "bond_order": 0.47, "charge": -0.64, "hydrogen_bonds_accepted": 0, "angle_from_the_leaving_atom": 87}, {"atoms": "Si2–O9", "group": "OH", "length_ang": 1.743, "bond_order": 0.59, "charge": -0.93, "hydrogen_bonds_accepted": 0, "angle_from_the_leaving_atom": 91}]}, {"point": "saddle 5", "what": "Between the two ends of its descents, Si2–N6 breaks.", "unstable_mode_per_cm": "39i", "that_mode_mostly_changes": ["Si2–N6"], "free_energy_at_25_C_kJ_per_mol": {"ωB97M-V": -19.7, "PBE0-D3(BJ)": -9.9, "r²SCAN-D4": -22.2, "LC-ωPBE-D3(BJ)": -14.9, "ωB97M-V in C-PCM": -12.4}, "energy_without_thermal_terms_by_ωB97M-V_kJ_per_mol": -98.6, "centre": "Si2", "centre's_charge": 1.84, "centre's_neighbours": [{"atoms": "Si2–N6", "group": "NH₂(Si), which leaves", "length_ang": 2.861, "bond_order": 0.09, "charge": -1.0, "hydrogen_bonds_accepted": 0}, {"atoms": "Si2–N1", "group": "NH₃", "length_ang": 1.946, "bond_order": 0.47, "charge": -0.75, "hydrogen_bonds_accepted": 0, "angle_from_the_leaving_atom": 73}, {"atoms": "Si2–N3", "group": "NH₂", "length_ang": 1.761, "bond_order": 0.7, "charge": -1.01, "hydrogen_bonds_accepted": 1, "angle_from_the_leaving_atom": 171}, {"atoms": "Si2–O4", "group": "O(Si)", "length_ang": 1.698, "bond_order": 0.65, "charge": -1.01, "hydrogen_bonds_accepted": 0, "angle_from_the_leaving_atom": 78}, {"atoms": "Si2–F8", "group": "F", "length_ang": 1.702, "bond_order": 0.51, "charge": -0.62, "hydrogen_bonds_accepted": 0, "angle_from_the_leaving_atom": 78}, {"atoms": "Si2–O9", "group": "OH", "length_ang": 1.713, "bond_order": 0.63, "charge": -0.9, "hydrogen_bonds_accepted": 1, "angle_from_the_leaving_atom": 85}]}, {"point": "the products' complex", "molecules": "Si₂H₁₁N₂O₃F + SiH₅N + H₂O", "free_energy_at_25_C_kJ_per_mol": {"ωB97M-V": -96.5, "PBE0-D3(BJ)": -84.6, "r²SCAN-D4": -99.4, "LC-ωPBE-D3(BJ)": -95.3, "ωB97M-V in C-PCM": -89.6}, "energy_without_thermal_terms_by_ωB97M-V_kJ_per_mol": -174.9, "centre": "Si2", "centre's_charge": 1.83, "centre's_neighbours": [{"atoms": "Si2–N6", "group": "NH₂(Si), which leaves", "length_ang": 3.823, "bond_order": 0, "charge": -1.03, "hydrogen_bonds_accepted": 1}, {"atoms": "Si2–N1", "group": "NH₃", "length_ang": 1.952, "bond_order": 0.44, "charge": -0.75, "hydrogen_bonds_accepted": 0}, {"atoms": "Si2–N3", "group": "NH₃", "length_ang": 1.971, "bond_order": 0.43, "charge": -0.75, "hydrogen_bonds_accepted": 0}, {"atoms": "Si2–O4", "group": "O(Si)", "length_ang": 1.742, "bond_order": 0.56, "charge": -1.03, "hydrogen_bonds_accepted": 1}, {"atoms": "Si2–F8", "group": "F", "length_ang": 1.734, "bond_order": 0.48, "charge": -0.64, "hydrogen_bonds_accepted": 0}, {"atoms": "Si2–O9", "group": "OH", "length_ang": 1.739, "bond_order": 0.57, "charge": -0.91, "hydrogen_bonds_accepted": 1}, {"atoms": "Si2–O10", "group": "OH", "length_ang": 1.743, "bond_order": 0.6, "charge": -0.96, "hydrogen_bonds_accepted": 0}], "imaginary_modes_counted_as_real_per_cm": ["24i"]}], "another_path": {"mechanism": "associative: the centre takes a new group, and the bond breaks afterwards", "points": ["the reactants' complex", {"point": "saddle 6", "what": "Between the two ends of its descents, Si2–O9 forms.", "unstable_mode_per_cm": "104i", "that_mode_mostly_changes": ["Si2–O9"], "free_energy_at_25_C_kJ_per_mol": {"ωB97M-V": 34.8, "PBE0-D3(BJ)": 34.0, "r²SCAN-D4": 30.9, "LC-ωPBE-D3(BJ)": 31.7, "ωB97M-V in C-PCM": 43.7}, "energy_without_thermal_terms_by_ωB97M-V_kJ_per_mol": -41.5, "centre": "Si2", "centre's_charge": 1.78, "centre's_neighbours": [{"atoms": "Si2–N6", "group": "NH(Si), which leaves", "length_ang": 1.702, "bond_order": 0.83, "charge": -1.18, "hydrogen_bonds_accepted": 0}, {"atoms": "Si2–N1", "group": "NH₂", "length_ang": 1.713, "bond_order": 0.82, "charge": -1.0, "hydrogen_bonds_accepted": 1, "angle_from_the_leaving_atom": 129}, {"atoms": "Si2–N3", "group": "NH₃", "length_ang": 1.85, "bond_order": 0.55, "charge": -0.79, "hydrogen_bonds_accepted": 0, "angle_from_the_leaving_atom": 114}, {"atoms": "Si2–O4", "group": "O(Si)", "length_ang": 1.663, "bond_order": 0.66, "charge": -1.02, "hydrogen_bonds_accepted": 0, "angle_from_the_leaving_atom": 98}, {"atoms": "Si2–O9", "group": "OH₂", "length_ang": 2.308, "bond_order": 0.21, "charge": -0.76, "hydrogen_bonds_accepted": 0, "angle_from_the_leaving_atom": 81}]}, {"point": "intermediate 5", "what": "an adduct", "molecules": "Si₃H₁₄N₃O₂⁺ + F⁻ + 2 H₂O", "free_energy_at_25_C_kJ_per_mol": {"ωB97M-V": 18.2, "PBE0-D3(BJ)": 15.3, "r²SCAN-D4": 9.5, "LC-ωPBE-D3(BJ)": 11.6, "ωB97M-V in C-PCM": 22.6}, "energy_without_thermal_terms_by_ωB97M-V_kJ_per_mol": -56.2, "centre": "Si2", "centre's_charge": 1.76, "centre's_neighbours": [{"atoms": "Si2–N6", "group": "NH(Si), which leaves", "length_ang": 1.731, "bond_order": 0.76, "charge": -1.19, "hydrogen_bonds_accepted": 0}, {"atoms": "Si2–N1", "group": "NH₂", "length_ang": 1.708, "bond_order": 0.85, "charge": -1.03, "hydrogen_bonds_accepted": 0, "angle_from_the_leaving_atom": 126}, {"atoms": "Si2–N3", "group": "NH₃", "length_ang": 1.982, "bond_order": 0.43, "charge": -0.76, "hydrogen_bonds_accepted": 0, "angle_from_the_leaving_atom": 91}, {"atoms": "Si2–O4", "group": "O(Si)", "length_ang": 1.667, "bond_order": 0.65, "charge": -1.02, "hydrogen_bonds_accepted": 0, "angle_from_the_leaving_atom": 116}, {"atoms": "Si2–O9", "group": "OH₂", "length_ang": 1.864, "bond_order": 0.42, "charge": -0.71, "hydrogen_bonds_accepted": 0, "angle_from_the_leaving_atom": 89}]}, {"point": "saddle 7", "what": "Between the two ends of its descents, H26 moves from O10 to F8 and H28 moves from O9 to O10.", "unstable_mode_per_cm": "670i", "that_mode_mostly_changes": ["O9–H28", "O10–H28"], "free_energy_at_25_C_kJ_per_mol": {"ωB97M-V": 15.0, "PBE0-D3(BJ)": 9.1, "r²SCAN-D4": 0.5, "LC-ωPBE-D3(BJ)": 7.1, "ωB97M-V in C-PCM": 19.2}, "energy_without_thermal_terms_by_ωB97M-V_kJ_per_mol": -48.7, "note": "By ωB97M-V, with the thermal terms, it lies under a neighbouring minimum, and so is no barrier from that side.", "centre": "Si2", "centre's_charge": 1.76, "centre's_neighbours": [{"atoms": "Si2–N6", "group": "NH(Si), which leaves", "length_ang": 1.737, "bond_order": 0.74, "charge": -1.18, "hydrogen_bonds_accepted": 0}, {"atoms": "Si2–N1", "group": "NH₂", "length_ang": 1.714, "bond_order": 0.84, "charge": -1.04, "hydrogen_bonds_accepted": 0, "angle_from_the_leaving_atom": 126}, {"atoms": "Si2–N3", "group": "NH₃", "length_ang": 2.024, "bond_order": 0.4, "charge": -0.76, "hydrogen_bonds_accepted": 0, "angle_from_the_leaving_atom": 89}, {"atoms": "Si2–O4", "group": "O(Si)", "length_ang": 1.679, "bond_order": 0.64, "charge": -1.03, "hydrogen_bonds_accepted": 0, "angle_from_the_leaving_atom": 116}, {"atoms": "Si2–O9", "group": "OH", "length_ang": 1.791, "bond_order": 0.5, "charge": -0.8, "hydrogen_bonds_accepted": 1, "angle_from_the_leaving_atom": 90}], "other_changing_bonds": [{"atoms": "F8–H26", "length_ang": 1.293, "bond_order": 0.29}, {"atoms": "O9–H28", "length_ang": 1.245, "bond_order": 0.38}, {"atoms": "O10–H26", "length_ang": 1.094, "bond_order": 0.55}, {"atoms": "O10–H28", "length_ang": 1.173, "bond_order": 0.46}]}, {"point": "intermediate 6", "what": "an adduct", "molecules": "Si₃H₁₃N₃O₂ + HF + 2 H₂O", "free_energy_at_25_C_kJ_per_mol": {"ωB97M-V": -1.4, "PBE0-D3(BJ)": -2.9, "r²SCAN-D4": -6.5, "LC-ωPBE-D3(BJ)": -3.4, "ωB97M-V in C-PCM": -1.2}, "energy_without_thermal_terms_by_ωB97M-V_kJ_per_mol": -76.4, "centre": "Si2", "centre's_charge": 1.76, "centre's_neighbours": [{"atoms": "Si2–N6", "group": "NH(Si), which leaves", "length_ang": 1.73, "bond_order": 0.78, "charge": -1.17, "hydrogen_bonds_accepted": 0}, {"atoms": "Si2–N1", "group": "NH₃", "length_ang": 2.07, "bond_order": 0.38, "charge": -0.77, "hydrogen_bonds_accepted": 0, "angle_from_the_leaving_atom": 88}, {"atoms": "Si2–N3", "group": "NH₂", "length_ang": 1.748, "bond_order": 0.76, "charge": -1.0, "hydrogen_bonds_accepted": 1, "angle_from_the_leaving_atom": 127}, {"atoms": "Si2–O4", "group": "O(Si)", "length_ang": 1.729, "bond_order": 0.56, "charge": -1.02, "hydrogen_bonds_accepted": 0, "angle_from_the_leaving_atom": 92}, {"atoms": "Si2–O11", "group": "OH", "length_ang": 1.703, "bond_order": 0.63, "charge": -0.85, "hydrogen_bonds_accepted": 1, "angle_from_the_leaving_atom": 117}]}, {"point": "saddle 8", "what": "Between the two ends of its descents, H15 moves from O10 to N3 and H27 moves from F8 to O10.", "unstable_mode_per_cm": "1051i", "that_mode_mostly_changes": ["O10–H15", "N3–H15"], "free_energy_at_25_C_kJ_per_mol": {"ωB97M-V": 7.7, "PBE0-D3(BJ)": -3.3, "r²SCAN-D4": -8.6, "LC-ωPBE-D3(BJ)": -3.0, "ωB97M-V in C-PCM": 9.0}, "energy_without_thermal_terms_by_ωB97M-V_kJ_per_mol": -55.1, "centre": "Si2", "centre's_charge": 1.78, "centre's_neighbours": [{"atoms": "Si2–N6", "group": "NH(Si), which leaves", "length_ang": 1.726, "bond_order": 0.78, "charge": -1.18, "hydrogen_bonds_accepted": 0}, {"atoms": "Si2–N1", "group": "NH₃", "length_ang": 1.999, "bond_order": 0.42, "charge": -0.77, "hydrogen_bonds_accepted": 0, "angle_from_the_leaving_atom": 90}, {"atoms": "Si2–N3", "group": "NH₂", "length_ang": 1.811, "bond_order": 0.61, "charge": -0.89, "hydrogen_bonds_accepted": 1, "angle_from_the_leaving_atom": 121}, {"atoms": "Si2–O4", "group": "O(Si)", "length_ang": 1.729, "bond_order": 0.57, "charge": -1.02, "hydrogen_bonds_accepted": 0, "angle_from_the_leaving_atom": 92}, {"atoms": "Si2–O9", "group": "OH", "length_ang": 1.681, "bond_order": 0.71, "charge": -0.91, "hydrogen_bonds_accepted": 0, "angle_from_the_leaving_atom": 124}], "other_changing_bonds": [{"atoms": "N3–H15", "length_ang": 1.287, "bond_order": 0.44}, {"atoms": "F8–H27", "length_ang": 1.068, "bond_order": 0.48}, {"atoms": "O10–H15", "length_ang": 1.225, "bond_order": 0.42}, {"atoms": "O10–H27", "length_ang": 1.304, "bond_order": 0.35}]}, {"point": "intermediate 7", "what": "an adduct", "molecules": "Si₃H₁₄N₃O₂⁺ + F⁻ + 2 H₂O", "free_energy_at_25_C_kJ_per_mol": {"ωB97M-V": -41.0, "PBE0-D3(BJ)": -42.7, "r²SCAN-D4": -49.0, "LC-ωPBE-D3(BJ)": -46.7, "ωB97M-V in C-PCM": -31.9}, "energy_without_thermal_terms_by_ωB97M-V_kJ_per_mol": -121.0, "centre": "Si2", "centre's_charge": 1.79, "centre's_neighbours": [{"atoms": "Si2–N6", "group": "NH(Si), which leaves", "length_ang": 1.731, "bond_order": 0.77, "charge": -1.19, "hydrogen_bonds_accepted": 0}, {"atoms": "Si2–N1", "group": "NH₃", "length_ang": 1.983, "bond_order": 0.43, "charge": -0.76, "hydrogen_bonds_accepted": 0, "angle_from_the_leaving_atom": 90}, {"atoms": "Si2–N3", "group": "NH₃", "length_ang": 1.956, "bond_order": 0.46, "charge": -0.77, "hydrogen_bonds_accepted": 0, "angle_from_the_leaving_atom": 92}, {"atoms": "Si2–O4", "group": "O(Si)", "length_ang": 1.664, "bond_order": 0.66, "charge": -1.03, "hydrogen_bonds_accepted": 0, "angle_from_the_leaving_atom": 119}, {"atoms": "Si2–O9", "group": "OH", "length_ang": 1.643, "bond_order": 0.78, "charge": -0.94, "hydrogen_bonds_accepted": 0, "angle_from_the_leaving_atom": 124}]}, {"point": "saddle 9", "what": "Between the two ends of its descents, Si2–F8 forms.", "unstable_mode_per_cm": "95i", "that_mode_mostly_changes": ["Si2–F8"], "free_energy_at_25_C_kJ_per_mol": {"ωB97M-V": -14.1, "PBE0-D3(BJ)": -9.8, "r²SCAN-D4": -19.2, "LC-ωPBE-D3(BJ)": -16.6, "ωB97M-V in C-PCM": -4.8}, "energy_without_thermal_terms_by_ωB97M-V_kJ_per_mol": -93.6, "centre": "Si2", "centre's_charge": 1.8, "centre's_neighbours": [{"atoms": "Si2–N6", "group": "NH(Si), which leaves", "length_ang": 1.727, "bond_order": 0.73, "charge": -1.2, "hydrogen_bonds_accepted": 0}, {"atoms": "Si2–N1", "group": "NH₃", "length_ang": 1.969, "bond_order": 0.44, "charge": -0.76, "hydrogen_bonds_accepted": 0, "angle_from_the_leaving_atom": 97}, {"atoms": "Si2–N3", "group": "NH₃", "length_ang": 1.97, "bond_order": 0.44, "charge": -0.76, "hydrogen_bonds_accepted": 0, "angle_from_the_leaving_atom": 97}, {"atoms": "Si2–O4", "group": "O(Si)", "length_ang": 1.669, "bond_order": 0.66, "charge": -1.01, "hydrogen_bonds_accepted": 0, "angle_from_the_leaving_atom": 105}, {"atoms": "Si2–F8", "group": "F", "length_ang": 2.644, "bond_order": 0.09, "charge": -0.68, "hydrogen_bonds_accepted": 2, "angle_from_the_leaving_atom": 177}, {"atoms": "Si2–O9", "group": "OH", "length_ang": 1.682, "bond_order": 0.7, "charge": -0.93, "hydrogen_bonds_accepted": 0, "angle_from_the_leaving_atom": 107}]}, "intermediate 2", "saddle 3", "intermediate 3", "saddle 4", "intermediate 4", "saddle 5", "the products' complex"]}, "net_reaction": {"about": "That bond's reaction with the neutral reagent, between separate molecules in the continuum with no explicit water, each at 1 mol/L but for water, which is pure. Against eight measured equilibria, ωB97M-V's net reactions are 28 kJ/mol (109%) too favourable for the four in which HF replaces a borate's OH, and 6 (47%) off on average for the rest. Against the NBS tables (Wagman et al., J. Phys. Chem. Ref. Data 11, Suppl. 2, 1982), ωB97M-V in SMD hydrates a lone HF 14 kJ/mol (43%) too weakly, and a water 4 kJ/mol (16%) too strongly, which by itself makes the side with HF too high.", "smiles": "F + N[Si](N)(N[SiH3])O[SiH3] >> N[SiH3] + N[Si](N)(F)O[SiH3]", "free_energy_at_25_C_kJ_per_mol": {"ωB97M-V": -80.5, "PBE0-D3(BJ)": -75.7, "r²SCAN-D4": -84.8, "LC-ωPBE-D3(BJ)": -74.9, "CCSD(T)": -79.5, "ωB97M-V in C-PCM": -81.0}, "energy_without_thermal_terms_by_ωB97M-V_kJ_per_mol": -72.7}, "other_saddles_or_held_points": {"about": "These are the structures' own B3LYP-D4 energies, with no thermal terms, above the reactants' complex. None is on the paths above.", "list": [{"between": ["the products' complex", "a side reaction's product"], "is_a_saddle": true, "energy_kJ_per_mol": 1.2, "changing_bonds_ang": ["Si–N 2.52", "Si–O 2.93"]}, {"between": ["intermediate 3", "an adduct"], "is_a_saddle": true, "energy_kJ_per_mol": 4.0, "changing_bonds_ang": ["O–H 1.19", "O–H 1.24"]}, {"between": ["the products' complex", "intermediate 3"], "is_a_saddle": true, "energy_kJ_per_mol": 15.4, "changing_bonds_ang": ["Si–N 2.84", "O–H 1.03", "O–H 1.54"]}, {"between": ["the reactants' complex", "intermediate 6"], "is_a_saddle": true, "energy_kJ_per_mol": 25.2, "changing_bonds_ang": ["Si–O 2.30"]}]}, "starts_in_the_search": 9081, "series": ["Si–NHSiH₃, with NH₂ or OSiH₃ on the centre, in which what changes is the number of OSiH₃ groups on the centre", "Si(OSiH₃)(NH₂)₂–NHSiH₃ with each etchant"], "structures_ang": {"the separate cluster": ["N -0.035 -0.396 -2.389", "Si -0.227 -0.539 -0.695", "N -1.629 -1.474 -0.460", "N 1.040 -1.217 0.255", "Si 2.023 -0.392 1.412", "O -0.251 1.017 -0.133", "Si -1.161 2.187 0.565", "H -0.049 -1.234 -2.967", "H 0.623 0.284 -2.763", "H -2.465 -1.341 -1.025", "H -1.845 -1.887 0.443", "H 1.264 -2.199 0.098", "H 1.221 0.198 2.516", "H 2.969 -1.380 1.990", "H 2.813 0.718 0.814", "H -0.248 3.176 1.188", "H -2.047 1.609 1.606", "H -1.997 2.869 -0.455"], "the reactants' complex": ["N 0.064 2.033 -0.622", "Si -0.487 0.790 0.397", "N -1.714 -0.075 -0.639", "O -1.344 1.182 1.715", "Si -1.961 2.246 2.814", "N 0.743 -0.260 0.867", "Si 0.950 -1.058 2.398", "F -0.654 -1.284 -2.668", "O 1.222 0.558 -2.935", "O 0.831 -3.105 -1.564", "O 2.746 -1.099 -1.234", "H -0.617 2.639 -1.082", "H 0.862 2.588 -0.309", "H -1.275 -0.580 -1.488", "H -2.222 -0.789 -0.103", "H -1.658 3.632 2.386", "H -1.344 1.976 4.132", "H -3.426 2.046 2.890", "H 1.459 -0.490 0.161", "H -0.265 -1.822 2.778", "H 2.097 -1.986 2.258", "H 1.232 -0.094 3.492", "H -2.433 0.560 -1.012", "H 0.903 1.165 -2.233", "H 0.523 -0.146 -2.947", "H 0.230 -2.455 -2.026", "H 1.006 -3.801 -2.215", "H 2.344 -0.466 -1.871", "H 2.188 -1.903 -1.339"], "saddle 1": ["N 0.737 -0.721 -1.467", "Si -0.702 -0.367 -0.385", "N -1.593 -1.798 -0.248", "O -1.574 0.668 -1.304", "Si -2.705 1.043 -2.431", "N -0.215 0.609 0.916", "Si -0.516 2.304 1.120", "F 0.951 -1.937 0.874", "O 3.116 -0.586 1.259", "O -0.211 -2.287 3.174", "O 2.794 1.134 -0.836", "H 1.183 -1.583 -1.125", "H 0.483 -0.851 -2.453", "H -2.609 -1.762 -0.292", "H -1.258 -2.549 0.349", "H -3.084 2.463 -2.252", "H -2.143 0.844 -3.789", "H -3.899 0.180 -2.259", "H 0.359 0.158 1.626", "H 0.026 3.113 -0.001", "H 0.153 2.717 2.379", "H -1.966 2.609 1.226", "H 2.280 -1.128 1.152", "H 2.997 0.572 -0.042", "H 3.041 -0.169 2.130", "H 0.230 -2.154 2.290", "H -0.939 -1.649 3.178", "H 1.468 0.026 -1.407", "H 3.594 1.101 -1.381"], "intermediate 1": ["N 1.811 0.615 0.076", "Si 0.515 -0.306 -0.644", "N -0.452 1.382 -0.978", "O -0.743 -0.745 0.393", "Si -0.907 -2.116 1.305", "N 0.380 -0.737 -2.314", "Si 0.998 -2.172 -3.053", "F 1.353 -1.785 -0.312", "O -0.862 2.797 1.649", "O 1.112 1.245 2.712", "O -2.937 0.979 1.180", "H 1.963 1.577 -0.224", "H 2.711 0.140 0.136", "H -1.398 1.212 -1.333", "H 0.017 1.974 -1.671", "H -2.202 -1.986 2.016", "H 0.174 -2.234 2.313", "H -0.949 -3.337 0.468", "H -0.097 -0.102 -2.951", "H 2.474 -2.306 -2.943", "H 0.396 -3.421 -2.519", "H 0.658 -2.091 -4.500", "H -0.562 1.953 -0.124", "H -0.162 2.302 2.145", "H -0.794 3.720 1.933", "H 1.384 0.933 1.802", "H 0.769 0.456 3.159", "H -2.358 1.729 1.433", "H -2.292 0.325 0.845"], "saddle 2": ["N 0.103 0.093 1.451", "Si 0.748 -0.524 -0.212", "N 0.459 -1.315 -1.942", "O 0.352 0.953 -0.885", "Si -0.662 2.045 -1.546", "N 2.455 -0.430 -0.102", "Si 3.431 0.911 -0.585", "F 0.390 -2.054 0.364", "O -2.234 -0.822 -0.886", "O -2.579 0.005 1.534", "O -2.506 -1.524 3.653", "H 0.429 1.046 1.636", "H 0.421 -0.491 2.230", "H 0.883 -0.767 -2.697", "H 0.816 -2.273 -2.014", "H -1.791 2.348 -0.634", "H 0.108 3.290 -1.789", "H -1.198 1.555 -2.840", "H -0.554 -1.348 -2.112", "H 4.846 0.558 -0.308", "H 3.100 2.154 0.159", "H 3.295 1.220 -2.033", "H -2.587 -1.723 -0.899", "H -2.442 -0.479 0.053", "H 2.946 -1.231 0.293", "H -2.550 -0.904 2.852", "H -3.012 0.864 1.641", "H -1.693 -1.273 4.115", "H -0.975 0.116 1.504"], "intermediate 2": ["N -0.480 2.334 -0.509", "Si -0.219 0.623 0.455", "N -0.123 -1.008 1.552", "O -1.668 -0.006 -0.275", "Si -3.263 0.081 0.023", "N 0.758 -0.089 -0.891", "Si 0.027 -0.650 -2.352", "F -1.166 1.320 1.739", "O 1.229 1.266 1.200", "O 3.367 -0.387 1.696", "O 2.277 -2.347 -0.063", "H -0.979 3.022 0.062", "H 0.415 2.758 -0.768", "H 1.039 1.769 2.003", "H -0.786 -0.973 2.331", "H -3.977 -0.665 -1.047", "H -3.630 -0.531 1.330", "H -3.764 1.483 0.016", "H -0.350 -1.843 1.006", "H 1.135 -0.924 -3.315", "H -0.883 0.314 -3.034", "H -0.709 -1.925 -2.169", "H 1.710 -1.595 -0.386", "H 2.627 0.248 1.532", "H 1.652 0.382 -1.037", "H 0.804 -1.156 1.958", "H 3.129 -1.151 1.131", "H 2.845 -2.570 -0.816", "H -1.018 2.220 -1.372"], "saddle 3": ["N -0.426 2.278 -0.477", "Si -0.209 0.602 0.540", "N -0.054 -1.001 1.624", "O -1.600 -0.063 -0.246", "Si -3.217 -0.004 -0.060", "N 0.842 -0.135 -0.855", "Si 0.020 -0.630 -2.354", "F -1.171 1.297 1.777", "O 1.250 1.246 1.234", "O 3.521 -0.376 1.367", "O 1.984 -2.196 0.119", "H -0.761 3.021 0.143", "H 0.456 2.614 -0.874", "H 1.097 1.734 2.055", "H -0.953 -1.470 1.754", "H -3.836 -0.777 -1.167", "H -3.649 -0.606 1.231", "H -3.730 1.391 -0.118", "H 0.600 -1.690 1.203", "H 1.104 -0.884 -3.339", "H -0.848 0.433 -2.904", "H -0.714 -1.892 -2.141", "H 1.389 -1.101 -0.460", "H 2.786 0.278 1.378", "H 1.628 0.489 -1.065", "H 0.306 -0.783 2.557", "H 3.100 -1.143 0.894", "H 2.181 -2.848 -0.568", "H -1.097 2.218 -1.248"], "intermediate 3": ["N -0.423 2.289 -0.458", "Si -0.220 0.612 0.555", "N -0.053 -1.009 1.597", "O -1.601 -0.042 -0.253", "Si -3.221 -0.001 -0.076", "N 0.845 -0.115 -0.865", "Si 0.005 -0.646 -2.355", "F -1.180 1.292 1.793", "O 1.244 1.241 1.244", "O 3.553 -0.355 1.289", "O 2.001 -2.234 0.213", "H -0.764 3.028 0.164", "H 0.463 2.630 -0.843", "H 1.103 1.710 2.078", "H -0.944 -1.502 1.695", "H -3.824 -0.759 -1.202", "H -3.652 -0.631 1.201", "H -3.744 1.391 -0.111", "H 0.633 -1.677 1.173", "H 1.086 -0.920 -3.337", "H -0.853 0.424 -2.901", "H -0.726 -1.900 -2.098", "H 1.370 -1.003 -0.482", "H 2.816 0.292 1.329", "H 1.609 0.532 -1.091", "H 0.279 -0.804 2.543", "H 3.108 -1.144 0.866", "H 2.175 -2.934 -0.431", "H -1.087 2.235 -1.236"], "saddle 4": ["N 1.232 -1.141 1.144", "Si -0.020 -0.228 -0.072", "N 1.383 0.407 -1.108", "O -1.285 0.470 -1.026", "Si -1.819 0.322 -2.560", "N -1.460 -1.073 1.068", "Si -3.107 -0.359 0.921", "F -0.031 -1.694 -0.964", "O 0.037 1.102 1.041", "O 3.585 0.143 0.066", "O 2.568 2.008 1.788", "H 1.138 -0.830 2.115", "H 1.108 -2.156 1.137", "H 2.553 0.287 -0.570", "H 1.424 -0.053 -2.020", "H -2.426 -1.009 -2.823", "H -0.720 0.526 -3.542", "H -2.858 1.357 -2.792", "H 1.264 1.404 -1.301", "H -3.704 -0.770 -0.362", "H -3.905 -0.944 2.028", "H -3.035 1.101 1.099", "H 2.212 -0.957 0.876", "H -0.509 1.845 0.748", "H -1.502 -2.074 0.840", "H 4.324 0.189 -0.557", "H 1.640 1.758 1.575", "H 3.090 1.410 1.198", "H -1.178 -1.041 2.054"], "intermediate 4": ["N 1.300 -0.629 -2.270", "Si -0.052 -0.230 -0.880", "N 0.562 1.436 -0.593", "O 1.033 -0.887 0.350", "Si 1.353 -2.454 0.714", "N -1.455 -0.058 0.526", "Si -2.886 0.943 0.100", "F -0.657 -1.845 -1.142", "O -1.164 0.360 -2.085", "O 1.413 0.496 2.729", "O -0.229 2.630 1.773", "H 1.204 -1.573 -2.656", "H 2.258 -0.547 -1.918", "H 1.556 1.472 -0.368", "H 0.408 2.064 -1.381", "H 2.447 -2.456 1.720", "H 1.818 -3.225 -0.468", "H 0.187 -3.155 1.314", "H -0.005 2.279 0.858", "H -2.468 2.257 -0.413", "H -3.723 0.184 -0.848", "H -3.649 1.137 1.359", "H 1.214 0.021 -3.055", "H -1.676 -0.345 -2.501", "H -1.012 0.320 1.370", "H 2.354 0.715 2.801", "H 1.321 0.063 1.847", "H 0.307 2.036 2.335", "H -1.758 -1.004 0.783"], "saddle 5": ["N 1.139 -1.043 0.942", "Si 0.246 0.006 -0.432", "N 1.642 0.629 -1.306", "O -1.163 0.540 -1.216", "Si -2.002 -0.025 -2.504", "N -1.796 -1.370 1.025", "Si -3.177 -0.338 1.255", "F 0.177 -1.483 -1.253", "O 0.100 1.192 0.796", "O 3.874 0.256 0.242", "O 2.485 2.005 2.004", "H 0.922 -2.040 0.872", "H 2.160 -0.956 0.861", "H 3.136 0.402 -0.429", "H 1.771 0.231 -2.236", "H -2.626 -1.346 -2.241", "H -1.139 -0.145 -3.709", "H -3.083 0.949 -2.797", "H 1.643 1.646 -1.401", "H -3.851 -0.153 -0.050", "H -4.179 -0.895 2.208", "H -2.740 0.970 1.796", "H 0.894 -0.738 1.888", "H -0.527 1.892 0.568", "H -1.931 -2.144 0.373", "H 4.700 0.454 -0.223", "H 1.607 1.788 1.616", "H 3.103 1.465 1.468", "H -1.385 -1.747 1.881"], "the products' complex": ["N -0.111 -1.148 1.625", "Si -0.459 0.727 1.211", "N -0.685 2.637 0.778", "O 0.594 0.579 -0.169", "Si 2.184 0.845 -0.392", "N -0.121 -2.160 -1.272", "Si 1.317 -2.979 -1.764", "F 0.893 1.169 2.203", "O -1.812 0.307 0.202", "O -1.520 0.891 2.584", "O -1.855 1.294 -2.310", "H -0.792 -1.524 2.290", "H 0.815 -1.291 2.036", "H -0.717 2.794 -0.233", "H -1.554 3.010 1.169", "H 2.510 0.480 -1.796", "H 2.551 2.274 -0.193", "H 3.042 0.020 0.498", "H 0.077 3.213 1.147", "H 1.101 -4.438 -1.600", "H 2.422 -2.527 -0.882", "H 1.747 -2.740 -3.172", "H -1.871 0.927 -1.387", "H -1.052 1.135 3.392", "H -0.095 -1.138 -1.229", "H -2.781 1.483 -2.517", "H -1.012 -2.471 -1.659", "H -2.654 0.349 0.674", "H -0.159 -1.722 0.767"], "saddle 6": ["N 0.914 -1.067 -0.676", "Si -0.565 -0.247 -0.407", "N -0.484 0.682 1.191", "O -0.389 1.066 -1.413", "Si 0.544 2.090 -2.281", "N -2.144 -0.685 -0.869", "Si -3.065 0.091 -2.118", "F 0.337 -1.023 3.101", "O -0.919 -1.934 1.128", "O 2.956 0.599 0.612", "O 2.766 -0.175 3.292", "H 1.320 -0.976 -1.607", "H 1.066 -2.007 -0.319", "H -0.129 0.120 2.009", "H -1.409 1.043 1.456", "H 1.681 1.359 -2.896", "H -0.288 2.694 -3.348", "H 1.076 3.164 -1.406", "H 0.128 1.502 1.102", "H -3.367 1.513 -1.813", "H -4.348 -0.650 -2.219", "H -2.390 0.046 -3.440", "H -2.591 -1.461 -0.386", "H -0.727 -2.835 0.829", "H 2.295 0.010 0.186", "H 2.936 0.335 1.560", "H 3.342 -0.923 3.509", "H 1.841 -0.555 3.257", "H -0.384 -1.776 1.967"], "intermediate 5": ["N -1.413 -1.624 0.464", "Si -0.800 -0.045 0.692", "N -2.321 0.349 1.899", "O -1.333 1.153 -0.337", "Si -0.997 2.705 -0.736", "N 0.328 0.452 1.907", "Si 2.029 0.731 1.765", "F 1.486 -2.369 -3.283", "O 0.626 -0.386 -0.458", "O 1.748 -2.678 -0.797", "O 0.448 -0.092 -3.005", "H -0.957 -2.315 -0.122", "H -2.224 -2.001 0.943", "H -2.302 1.319 2.229", "H -2.354 -0.245 2.735", "H -1.198 3.600 0.432", "H 0.405 2.844 -1.203", "H -1.918 3.110 -1.825", "H -3.218 0.229 1.418", "H 2.372 1.747 0.737", "H 2.483 1.241 3.086", "H 2.811 -0.495 1.460", "H 0.838 -1.013 -3.200", "H 0.487 -0.175 -1.448", "H -0.041 0.662 2.833", "H 1.697 -2.614 -1.812", "H 2.692 -2.683 -0.577", "H 1.090 -1.295 -0.461", "H -0.463 -0.113 -3.336"], "saddle 7": ["N -1.450 -1.628 0.479", "Si -0.784 -0.059 0.664", "N -2.321 0.353 1.916", "O -1.380 1.156 -0.330", "Si -1.014 2.702 -0.718", "N 0.322 0.450 1.903", "Si 2.025 0.682 1.734", "F 1.611 -2.446 -3.155", "O 0.590 -0.403 -0.431", "O 1.700 -2.517 -0.774", "O 0.484 -0.081 -3.112", "H -1.006 -2.336 -0.096", "H -2.267 -1.982 0.965", "H -2.293 1.325 2.239", "H -2.344 -0.236 2.755", "H -1.130 3.587 0.471", "H 0.368 2.812 -1.251", "H -1.971 3.159 -1.754", "H -3.222 0.233 1.446", "H 2.392 1.672 0.688", "H 2.509 1.211 3.039", "H 2.785 -0.565 1.456", "H 0.882 -0.988 -3.231", "H 0.466 -0.148 -1.382", "H -0.042 0.684 2.824", "H 1.704 -2.532 -1.868", "H 2.621 -2.467 -0.472", "H 1.173 -1.499 -0.524", "H -0.410 -0.141 -3.479"], "intermediate 6": ["N 0.833 -0.273 2.113", "Si 0.436 -0.424 0.087", "N -0.676 -1.702 0.518", "O 0.122 -0.545 -1.609", "Si -0.866 0.209 -2.662", "N 2.141 -0.572 -0.166", "Si 2.883 -0.724 -1.719", "F 1.023 3.114 -0.592", "O -3.118 -0.579 1.327", "O -1.795 1.582 2.331", "O -0.197 1.153 0.199", "H -0.011 -0.121 2.674", "H 1.451 0.519 2.310", "H -3.628 -0.353 0.534", "H -2.273 -0.988 0.981", "H -0.439 1.606 -2.938", "H -2.272 0.244 -2.176", "H -0.837 -0.540 -3.945", "H -0.923 -2.331 -0.245", "H 4.351 -0.787 -1.470", "H 2.513 -1.960 -2.455", "H 2.643 0.430 -2.623", "H -0.726 1.399 1.003", "H -2.310 2.402 2.293", "H 2.781 -0.573 0.625", "H -0.510 -2.251 1.359", "H -2.412 0.865 2.032", "H 0.525 2.304 -0.280", "H 1.292 -1.106 2.493"], "saddle 8": ["N -0.571 1.415 1.738", "Si -0.301 0.763 -0.133", "N 1.061 -0.238 0.515", "O -0.088 0.155 -1.737", "Si 0.127 -1.110 -2.731", "N -0.025 2.383 -0.660", "Si 0.352 2.830 -2.288", "F 1.903 -4.034 1.842", "O -1.826 0.091 0.083", "O 0.210 -2.450 1.344", "O -0.927 -1.030 3.399", "H -0.741 0.628 2.389", "H -1.393 2.023 1.795", "H 1.546 0.146 1.330", "H 0.631 -1.388 0.900", "H 0.268 -0.620 -4.125", "H 1.352 -1.874 -2.369", "H -1.031 -2.044 -2.670", "H 1.781 -0.419 -0.189", "H 0.536 4.308 -2.279", "H -0.725 2.528 -3.265", "H 1.612 2.233 -2.801", "H -1.863 -1.259 3.498", "H -2.169 -0.363 -0.699", "H -0.067 3.150 0.008", "H -0.414 -2.815 0.698", "H 1.137 -3.329 1.605", "H -0.590 -1.633 2.691", "H 0.217 1.953 2.110"], "intermediate 7": ["N -0.970 1.332 2.309", "Si -0.319 0.421 0.672", "N 0.240 -0.451 -0.988", "O -0.924 1.689 -0.222", "Si -0.490 3.126 -0.877", "N 1.306 0.513 1.259", "Si 2.853 0.035 0.641", "F -1.802 -2.881 -0.356", "O -1.371 -0.784 1.048", "O 0.728 -3.370 -0.642", "O -2.250 -1.321 -2.379", "H -0.812 0.785 3.162", "H -1.981 1.480 2.244", "H 0.903 0.098 -1.542", "H 0.639 -1.398 -0.868", "H -0.062 4.073 0.184", "H 0.631 2.942 -1.834", "H -1.663 3.683 -1.591", "H -0.587 -0.586 -1.595", "H 3.885 0.576 1.558", "H 3.079 0.570 -0.727", "H 3.010 -1.441 0.556", "H -2.146 -2.004 -1.659", "H -1.508 -1.598 0.479", "H 1.403 0.927 2.186", "H 1.092 -3.591 0.227", "H -0.256 -3.285 -0.501", "H -2.076 -1.794 -3.206", "H -0.549 2.254 2.464"], "saddle 9": ["N 0.538 1.808 -0.875", "Si 0.810 -0.059 -0.310", "N 0.838 -1.793 0.626", "O -0.817 -0.308 -0.582", "Si -2.316 -0.177 0.060", "N 1.586 -0.598 -1.756", "Si 0.833 -1.250 -3.159", "F -0.253 0.799 1.954", "O 2.031 0.470 0.719", "O -0.322 -1.310 3.410", "O -0.730 3.273 1.486", "H 0.093 2.396 -0.153", "H 1.432 2.251 -1.104", "H 1.626 0.785 1.547", "H 0.439 -1.752 1.577", "H -3.255 -0.689 -0.971", "H -2.479 -1.004 1.279", "H -2.681 1.230 0.352", "H 0.315 -2.508 0.114", "H 1.897 -1.570 -4.144", "H -0.123 -0.300 -3.789", "H 0.067 -2.493 -2.871", "H -1.674 3.361 1.288", "H -1.231 -1.644 3.404", "H 2.601 -0.521 -1.783", "H 1.798 -2.135 0.726", "H -0.362 -0.445 2.912", "H -0.611 2.317 1.752", "H -0.050 1.867 -1.711"]}, "run_times": ["search by a learned potential (OrbMol-v2) plus a model of solvation (29 atoms): 890 s on 32 vCPUs (AMD EPYC).", "convergence of saddles, with the descents to their ends, by B3LYP-D4 in C-PCM water, in PySCF, 13 runs (29 atoms): 387 to 1,085 s each on 8 vCPUs (AMD EPYC).", "relaxation of the lowest candidates by B3LYP-D4 in C-PCM water, in PySCF, 11 runs (18 to 29 atoms): 51 to 714 s each on 8 vCPUs (AMD EPYC, Intel Xeon).", "vibrations by B3LYP-D4 in C-PCM water, in PySCF, 18 runs (29 atoms): 393 to 722 s each on 32 vCPUs (AMD EPYC, Intel Xeon).", "search by a learned potential (OrbMol-v2) plus a model of solvation, 3 runs (11 to 18 atoms): 86 to 238 s each on 16 vCPUs (AMD EPYC).", "vibrations by B3LYP-D4 in C-PCM water, in PySCF (18 atoms): 297 s on 16 vCPUs (AMD EPYC).", "relaxation of the lowest candidates by B3LYP-D4 in C-PCM water, in PySCF, 4 runs (2 to 13 atoms): 12 to 127 s each on 4 vCPUs (AMD EPYC).", "vibrations by B3LYP-D4 in C-PCM water, in PySCF, 4 runs (2 to 13 atoms): 7 to 357 s each on 4 vCPUs (AMD EPYC).", "search by a learned potential (OrbMol-v2) plus a model of solvation, 2 runs (2 to 7 atoms): 11 to 22 s each on 4 vCPUs (AMD EPYC).", "def2-TZVPD single points in PySCF, in four functionals in SMD water, and in ωB97M-V also in C-PCM and a vacuum, 23 runs (2 to 29 atoms): 11 to 1,392 s each on 4 vCPUs (AMD EPYC, Intel Xeon)."]}